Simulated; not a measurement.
{"formula": "Rb2AgPuCl6", "space_group": "I4/m", "property": "refractive index and optical absorption", "method": {"name": "r²SCAN+rVV10 by independent particles, moved to HSE06's gap, without excitons, local fields, phonons or spin–orbit coupling", "program": "dft", "known_error": "We have no test on magnets, and in our tests on 54 other crystals with direct gaps over 1.2 eV, it missed the refractive index measured below the gap by 3% on average."}, "notes": ["Spin–orbit coupling, which is left out, splits a partly filled f shell, and may change the gap and this spectrum markedly.", "The onsets share the error of HSE06's gap. We have no test on such magnets, and in our tests on four magnetic dioxides of actinides HSE06 missed the measured gap by 0.3 eV on average.", "Coordinates of k are in the reciprocal axes of the conventional cell.", "The remaining notes are on the crystal's structure and ground state.", "A partly filled 5f shell has several states in r²SCAN, and a calculation can end in one that is up to 0.1 eV per atom above the lowest, with another gap and another ranking of the magnetic orders.", "r²SCAN puts the filled 5f levels of plutonium too high and the empty ones too low, so the real gap may be much wider than r²SCAN's, as it was by 1.5 to 2 eV in our tests of three dioxides.", "With spin–orbit coupling a gap in r²SCAN+rVV10 is usually too narrow, so it needn't be nearer the real one than the gap without.", "r²SCAN+rVV10 can choose the wrong magnetic order, or give one to a crystal that really has none."], "caution": "Some of these results are doubtful; see the notes after them.", "structure": {"cell": {"a": 7.349, "c": 10.961}, "sites": [["Rb", "4d", 0, 0.5, 0.25], ["Ag", "2a", 0, 0, 0], ["Pu", "2b", 0, 0, 0.5], ["Cl", "4e", 0, 0, 0.2533], ["Cl", "8h", 0.1823, 0.3151, 0]], "relaxed_in": "r²SCAN+rVV10", "starting_structure": "a calculated one from the Open Quantum Materials Database"}, "values": {"refractive_index_at_long_wavelengths": 1.7, "electronic_permittivity": 2.89, "refractive_index_at_589_nm": 1.72, "refractive_index_at_589_nm_by_polarisation": {"across c": 1.72, "along c": 1.73}, "birefringence_at_long_wavelengths": 0.012, "birefringence_at_589_nm": 0.014, "abbe_number": 40, "onset_of_direct_absorption_at_1_per_μm_eV": 3.65, "onset_above_band_gap_eV": 0.33, "onset_of_direct_absorption_at_10_per_μm_eV": 5.17, "direct_absorption_at_589_nm_per_μm": 0, "efficiency_of_an_ideal_solar_cell_0.5_μm_thick_by_direct_absorption_percent": 0.5}, "ground_state": {"method": "r²SCAN+rVV10", "program": "dft", "energy_above_hull_meV_per_atom": 40, "magnetic_order": "ferromagnetic", "kind_of_order_is_decided_in_this_method": false}, "notes_on_the_results": {"notes": ["Every transition is moved up by 2.24 eV, which makes the least direct gap 3.32 eV, as in HSE06. That is also its band gap.", "The transition across r²SCAN+rVV10's least direct gap, at the zone-boundary point k = (0.5, 0, 0.5), is forbidden or nearly so: its Kane energy 2|p|²/m is under 0.01 eV. No transition at that point up to 3.0 eV higher has a mean Kane energy of 1 eV.", "Direct absorption that is under 1 per μm, but can still matter in a thick piece, begins at the least direct gap of 3.32 eV.", "Some polarisation reaches 1 per μm at 3.61 eV, and at 3.89 eV all of them do, a spread of 0.28 eV. By axis, it is first reached at 3.67 eV across c and 3.61 eV along c. In between, the strongest absorption falls back to 0.27 per μm, at 3.76 eV.", "Up to 10 eV, the mean ε₂, smoothed by 0.1 eV, has 6 peaks, of which the lowest in energy and the most prominent are 0.16 at 4.0 eV, 0.60 at 5.2 eV, 1.3 at 6.0 eV and 4.0 at 9.7 eV.", "The shift exceeds the gap that it corrects, so the strength of the absorption near the edge is uncertain. Where that absorption is strong, the index is uncertain too, even at long wavelengths. In a magnet one shift for all transitions is crude, and those within an ion's own shell, which colour many such crystals, are missing. Its magnetic order, with its orbitals, has less symmetry than the given structure, and so adds to any difference between polarisations. Domains, or warmth, would average that part out. With Pu, spin–orbit coupling could lower the edge by anything from almost nothing to about 1.2 eV, and no value from this spectrum is corrected for that. If p, d or f levels of Pu form a band edge, spin–orbit coupling mixes them, which can brighten a weak or forbidden transition, though not one that parity forbids, and can shrink the spread between polarisations. r²SCAN+rVV10 misplaces the f levels of Pu, so the transitions from or to them are unreliable.", "The order of its spins splits polarisations that the given structure makes alike, so the spread of the onsets is unsure, and the birefringence may owe something to that order.", "The remaining notes are on the crystal's structure and ground state.", "The ground state's moments on plutonium are the spins alone, without the orbital moments that spin–orbit coupling brings. The real moments on plutonium, and their order, may be quite different, or they may vanish.", "The magnetic order is undecided, since the lowest states are too close to rank with confidence.", "A distortion to a lower symmetry strains the crystal by up to 0.3%, which is averaged out in the structure that is given."]}, "run_times": {"this_property": ["HSE06 single point with band energies, 2 runs (10 atoms, 3×3×3 k-mesh, bands at 6 k-points, spin-polarised): 3.1 to 6.4 min each on 16 vCPUs (Intel Xeon).", "PBEsol+U single point, 2 runs (10 atoms, 2×2×2 k-mesh, spin-polarised): 12 to 17 s each on 4 vCPUs (Intel Xeon).", "PBEsol+U search for the lowest filling of the orbitals (10 atoms, 2×2×2 k-mesh, spin-polarised, light settings): 44 s on 4 vCPUs (Intel Xeon).", "r²SCAN+rVV10 single point with independent-particle optics, 2 runs (10 atoms, 5×5×5 k-mesh, spin-polarised): 3.7 min (1 k-point for the optics, 29 empty bands) and 11 min (65 empty bands, k·p interpolation between the k-points) on 16 vCPUs (Intel Xeon).", "Together these used 6.6 vCPU-hours."]}}